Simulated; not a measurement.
{"formula": "Rb2LiPSe4", "space_group": "Fddd", "property": "effective masses", "method": {"name": "r²SCAN+rVV10 without spin–orbit coupling or phonons, as the bare bands' conductivity masses, averaged over each edge's carriers at 300 K", "program": "The DFT code and BoltzTraP2 26.3.1", "known_error": "In our tests against HSE06 with spin–orbit coupling, r²SCAN's mean masses were 8% off for the electrons of 12 semiconductors and 13% off for the holes of nine, which were mostly too light."}, "notes": ["A carrier's mass is the harmonic mean over directions.", "The distance to the next band is the least at one k-point, among the states within 0.1 eV of the edge.", "Coordinates of k are in the reciprocal axes of the conventional cell.", "The remaining notes are on the crystal's structure and ground state.", "The gap in r²SCAN+rVV10 is typically 20 to 30% too narrow, by our tests."], "structure": {"origin_choice": 2, "cell": {"a": 6.002, "b": 13.322, "c": 24.437}, "sites": [["Rb", "16g", 0.125, 0.125, 0.3047], ["Li", "8a", 0.125, 0.125, 0.125], ["P", "8b", 0.125, 0.125, 0.625], ["Se", "32h", 0.0856, 0.2784, 0.8228]], "relaxed_in": "r²SCAN+rVV10", "starting_structure": "a calculated one from the Alexandria database"}, "values": {"electron_mass_mₑ": 2.4, "electron_masses_by_direction_mₑ": {"along a": 1.9, "along c": 2.1, "along b": 3.8}, "electron_density_of_states_mass_mₑ": 3.7, "effective_density_of_conduction_states_at_300_K_per_cm3": 1.8e+20, "conduction_bottom_at": "near k = (0.47, 0, 0)", "distance_to_the_next_conduction_band_eV": 0.07, "hole_mass_mₑ": 1.4, "hole_masses_by_direction_mₑ": {"along b": 0.99, "along a": 1.2, "along c": 3.7}, "hole_density_of_states_mass_mₑ": 2.4, "effective_density_of_valence_states_at_300_K_per_cm3": 9.2e+19, "valence_top_at": "Γ", "distance_to_the_next_valence_band_eV": 0.0}, "ground_state": {"method": "r²SCAN+rVV10", "program": "dft", "energy_above_hull_meV_per_atom": 32, "magnetic_order": "none"}, "run_times": {"this_property": ["r²SCAN+rVV10 single point with band energies, 6 runs (16 atoms, 20 k-points): from 11 s (bands at 26 k-points) to 53 s (bands at 320 k-points) on 16 vCPUs (Intel Xeon), summing to 3.5 min.", "r²SCAN+rVV10 single point with band energies (16 atoms, 20 k-points, bands at 1 k-point): 12 s on 4 vCPUs (Intel Xeon).", "BoltzTraP2, band interpolation and Boltzmann transport (16 atoms, 6 bands, 374 irreducible k-points): 14 s on 4 vCPUs (AMD EPYC).", "Together these used 57 vCPU-minutes."]}}